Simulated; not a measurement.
{"film": "amorphous InGaZnO₄ (cooled at 3 K/ps)", "defect": "one N in place of an O", "series": "N atoms in place of O in amorphous InGaZnO₄ (cooled at 3 K/ps), from site to site", "method": "Plane-wave PAW DFT in our DFT code, at the one k-point (¼, ¼, ¼) and at the film's own fixed lattice. r²SCAN found the structures, with the middle of a smooth cutoff at 330 eV in the searches and then at 540 eV. HSE06, DD-PBE0 and HISS are single points at those structures, at 510 eV. DD-PBE0 has 1/ε∞ = 0.275 of exact exchange, by the film's calculated ε∞, and HISS is a double range-separated hybrid. An even number of electrons was relaxed without spin, and then tested for a lower magnetic state in r²SCAN, but not in the hybrids. \"HSE06, relaxed\" is no single point, but has each structure converged again in HSE06. At each charge DFT relaxed starting structures about the site. Where a first round of those gave a form of the wanted sort, with an even number of electrons, a learned potential proposed more. The lowest form of that sort was taken, which needn't be the lowest in the cell. Where hops were searched, it then settled, step by step, into any lower minimum that it reaches with its charge kept, either over less than 0.2 eV or, if that minimum is no hop away, by a way no higher than its lowest hop. The film wasn't annealed about it. At −1 it's the ion N³⁻ at the chosen O's site, or within 2.5 Å of it. At 0 that N has one hole, and at +1 it's bonded to a neighbouring O, wherever the two then lie. A lone N with two holes, or one that is bonded to several O, wasn't searched. A single hole counts as trapped if two atoms have at least 0.45 of its spin in r²SCAN, by Hirshfeld's moments. r²SCAN tends to spread a hole, and to distort the film too little about it. It may find none where a hybrid would, and the hybrids' single points may bind one too weakly. That, or a missed form, would make the correlation energy U too low. A formation energy has the Fermi level at the same method's conduction edge, counts N from ½N₂ and O from ½O₂ at rest, and has Kumagai and Oba's correction for a charge's images. A level (q/q′) is the Fermi level at which those charges' lowest forms tie. Unless they say otherwise, levels are counted from the same method's conduction edge in the perfect cell, with its atoms at rest, so a positive one is in the band. The valence edge is that cell's highest filled level, and a level under it means that the holes would rather be in the band. Two charges' forms may lie at different places, and what is calculated from both then includes the energy of that move. The edges are from a 2×2×2 mesh through Γ. Electrons that spread over more than a quarter of the atoms are the band's, and give no value. Atoms' charges and spins, lengths and harmonic wavenumbers are r²SCAN's, the last with all but the defect's own atoms held. A free energy adds the ideal gases, those atoms' modes and an O₂'s spin states, less the chosen O's three modes for each O of the film that those atoms include or replace, and no other change in the film's vibrations or edges. To see whether the glass itself had relaxed, each of r²SCAN's forms was undone and relaxed, which can miss a gain. A form one hop away wasn't, and may include one. It's the end of a hop that was recorded, and others may end lower. In, Ga and Zn count as bonded to O, F or N within 2.65, 2.35 and 2.5 Å, and to Cl within 0.35 more. Two anions are bonded within 2.1 Å, or 2.3 with Cl. A metal's count of O leaves out an added O₂. Its bond to O is broken or made if it passes that length by 0.15 Å on both sides. Coordinates are in Å from the middle of the defect's anions, or from the O that has most of a lone hole, as are a form's distances to the chosen site and to other forms. The film's change leaves out any atom that is added or taken out, with its bonds.", "film's_making": "The film is modelled by 8 cubic, periodic and stoichiometric cells of 168 atoms, with no surface and no hydrogen of their own. A learned potential cooled each from a melt, at 3 K/ps from 1,900 to 700 K, at no pressure. r²SCAN relaxed the cells to zero pressure, though a cube keeps a shear stress of about 1 GPa, and aged them: it put a vacancy (neutral, and +2) or a proton at each O, or a hydride beside each metal atom, relaxed, undid that and relaxed again, and kept any form that was over 0.04 eV lower with no O–O or metal–metal bond. A wider search can still find lower ones. A sputtered or ALD film isn't made so, and its structure may differ.", "known_errors": "At 30 sites of ten such defects in three compositions, r²SCAN's search was repeated with up to twice the starts and other random shakes. Of their 55 forms, 51 kept their energy within 0.05 eV. The other four differed by 0.3 to 0.5 eV (20 to 35% of r²SCAN's mean gap), two each way, so a search can miss a lower form. In cells four times as large, relaxed again in r²SCAN at the lower cutoff and with no new search, 55 formation energies moved by 0.13 eV, and 39 levels by 0.12 (root mean squares; both about 9% of that gap). Those of charged added O, of two holes and of two trapped electrons moved by up to 0.5. At the same structures, 16 r²SCAN levels differed in VASP by 0.04 eV, and 47 formation energies by 0.08 (root mean squares; 3 and 6% of that gap). From each method's conduction edge, 27 two-electron levels of added O, and of N, F or Cl in an O's place, lay on average 0.60 eV higher in r²SCAN than in the RPA with G₀W₀'s edge, and 0.42 higher in HSE06 (20 and 14% of G₀W₀'s gap). DD-PBE0's and HISS's differed from the RPA's by 2 and 4% of it (root mean squares).", "lab_check": "No energy or level of this defect in an amorphous film was compared with a measurement, so those and their trends with composition are unchecked. In crystals, the enthalpies of making Zn₃N₂, GaN and InN from their metals' oxides and N₂, with O₂ given off, were compared with measured ones, at 298 K and with r²SCAN's harmonic modes. HSE06's were 8% too low (0.39 eV for each N; a root mean square), which misses our bar of 0.2 eV, DD-PBE0's 8%, r²SCAN's 6% and HISS's 3%. HSE06's changes between metals were off by 22% of the measured changes, within our bar of 50%. In crystalline ZnO, the (0/−1) level's depth under the conduction edge was compared with a measured optical threshold. HSE06's was 45% too shallow (0.95 eV), which misses our bar of 0.3 eV, r²SCAN's 72%, DD-PBE0's 30% and HISS's 27%, though a threshold can overstate a level's depth. There HSE06 puts most of the neutral form's hole on N, as is observed. The level's change between oxides is unchecked. HSE06's gap of amorphous InGaZnO₄ is 21% under measured ones, and DD-PBE0's and HISS's are 8 to 9% over.", "cell": {"atoms": "In24 Ga24 Zn24 O96", "side_Å": 12.76, "film's_density_g/cm³": 5.88}, "site": "cell 4, site 88 (In2Ga), an O that was chosen at random, apart from its cell's others", "that_O_in_the_perfect_film": {"its_metals_(and_how_many_O_each_has)": "Ga at 1.84 Å (4 O), In at 2.06 Å (6 O), In at 2.12 Å (6 O)", "Bader_charge_e": -1.28, "electron's_potential_energy_over_the_mean_at_O_eV": -0.09, "atoms_within_3.5_Å_of_it_xyz": "O 0.00 0.00 0.00; Ga 0.22 1.54 0.99; In 0.09 0.11 -2.05; In 1.08 -1.75 0.49; O -1.36 2.35 0.60; O 2.43 -0.43 1.49; O 1.91 -1.32 -1.75; O 0.00 -1.79 2.40; O 1.77 1.52 -2.05; O 0.37 1.35 2.81; O -2.29 -2.16 0.17; O -3.16 0.53 -0.47; Ga -2.80 -1.07 -1.27; O -1.57 -1.18 -2.61; O 1.59 2.84 0.59; Zn -2.24 -1.48 2.15"}, "cell's_gap_eV": {"r²SCAN": 1.55, "HSE06": 2.65, "DD-PBE0": 3.59, "HISS": 3.59, "HSE06, relaxed": 2.69}, "calculated_static_permittivity_in_the_correction": 12.8, "charges": [{"charge": "+1", "starting_structures": "33", "it_is": "N bonded to an O", "bonds": ["O–N at 1.518 Å"], "its_anions": [{"atom": "O", "its_metals_(and_how_many_O_each_has)": "Ga at 1.94 Å (4 O), In at 2.36 Å (6 O)", "Bader_charge_e": -0.89}, {"atom": "N", "its_metals_(and_how_many_O_each_has)": "Ga at 1.92 Å (3 O), Zn at 2.18 Å (3 O), In at 2.28 Å (5 O)", "Bader_charge_e": -0.89}], "from_the_chosen_site_Å": 1.62, "film's_change": {"furthest_move": "Zn by 0.98 Å", "move_over_0.5_Å": "2 Zn, 1 Ga and 1 In", "bonds_broken": "2 In–O and 3 Zn–O", "bonds_made": "2 In–O, 1 Ga–O and 2 Zn–O"}, "atoms_within_3.5_Å_xyz": "O -0.35 0.67 0.05; N 0.35 -0.67 -0.05; Ga 1.93 0.04 0.76; Ga -1.64 1.31 1.36; Zn -0.64 -2.08 1.29; In 0.84 -0.96 -2.26; O -2.36 -0.70 -0.98; In -1.85 1.26 -1.67; O 1.54 0.12 2.56; O 2.77 1.67 0.42; O -2.12 2.48 0.04; O -0.48 0.51 -3.21; Ga -1.92 -2.33 -1.70", "its_own_atoms'_wavenumbers_cm⁻¹": [794, 600, 477, 386, 320, 298], "highest_filled_Kohn–Sham_level,_where_it's_over_the_valence_edge_and_lies_at_the_defect,_from_the_conduction_edge_eV": {"HSE06, relaxed": -2.49}, "formation_energy_eV": {"r²SCAN": 5.46, "HSE06": 5.7, "DD-PBE0": 6.16, "HISS": 6.5, "HSE06, relaxed": 5.71}, "of_which_the_images'_correction_in_r²SCAN_eV": 0.09, "to_add_for_a_free_energy_eV": {"against": "1 bar of N₂ and 0.2 bar of O₂", "100 °C": -0.08}}, {"charge": "0", "starting_structures": "7, of which 1 shared their charge with a band, or had no bond to hold it", "its_anions": [{"atom": "N", "its_metals_(and_how_many_O_each_has)": "Ga at 1.88 Å (3 O), In at 2.08 Å (5 O), In at 2.13 Å (5 O)", "Bader_charge_e": -1.12, "spin": 0.78}], "atoms_with_at_least_0.1_of_the_hole's_spin": [{"atom": "N", "its_metals_(and_how_many_O_each_has)": "Ga at 1.88 Å (3 O), In at 2.08 Å (5 O), In at 2.13 Å (5 O)", "Bader_charge_e": -1.12, "spin": 0.78, "is_the_defect's_own_atom": true}], "from_the_chosen_site_Å": 0.1, "film's_change": {"furthest_move": "In by 0.08 Å"}, "atoms_within_3.5_Å_xyz": "N 0.00 0.00 0.00; Ga 0.14 1.57 1.03; In -0.02 0.11 -2.08; In 0.97 -1.82 0.53; O 2.34 -0.46 1.51; O -1.47 2.32 0.63; O 1.84 -1.34 -1.77; O -0.11 -1.81 2.45; O 1.69 1.53 -2.06; O 0.27 1.36 2.85; O -2.37 -2.17 0.17; O 1.51 2.85 0.63; O -3.24 0.50 -0.46; O -1.69 -1.19 -2.64; Ga -2.90 -1.10 -1.28", "formation_energy_eV": {"r²SCAN": 4.52, "HSE06": 4.57, "DD-PBE0": 4.57, "HISS": 4.62, "HSE06, relaxed": 4.56}}, {"charge": "−1", "starting_structures": "34", "it_is": "a nitride ion", "its_anions": [{"atom": "N", "its_metals_(and_how_many_O_each_has)": "Ga at 1.87 Å (3 O), Zn at 1.94 Å (2 O), In at 2.07 Å (5 O), In at 2.15 Å (5 O)", "Bader_charge_e": -1.55}], "from_the_chosen_site_Å": 0.12, "film's_change": {"furthest_move": "Zn by 1.42 Å", "move_over_0.5_Å": "2 Zn and 1 O", "bonds_broken": "4 Zn–O", "bonds_made": "1 Zn–O"}, "atoms_within_3.5_Å_xyz": "N 0.00 0.00 0.00; Ga 0.25 1.62 0.90; Zn -1.37 -0.97 0.98; In 0.07 0.19 -2.06; In 1.31 -1.67 0.32; O -0.05 -1.67 2.31; O -1.34 2.47 0.55; O 2.56 -0.42 1.49; O 2.02 -1.31 -1.84; O 0.40 1.46 2.74; O -2.35 -2.11 -0.17; O 1.81 1.57 -2.12; O -3.12 0.55 -0.53; O -1.57 -1.11 -2.77; O 1.62 2.93 0.51; Ga -2.95 -0.94 -1.59", "its_own_atoms'_wavenumbers_cm⁻¹": [689, 653, 486], "highest_filled_Kohn–Sham_level,_where_it's_over_the_valence_edge_and_lies_at_the_defect,_from_the_conduction_edge_eV": {"HSE06": -2.21, "DD-PBE0": -3.13, "HISS": -3.08, "HSE06, relaxed": -2.26}, "formation_energy_eV": {"r²SCAN": 3.96, "HSE06": 3.69, "DD-PBE0": 3.3, "HISS": 3.39, "HSE06, relaxed": 3.65}, "of_which_the_images'_correction_in_r²SCAN_eV": 0.08, "to_add_for_a_free_energy_eV": {"against": "1 bar of N₂ and 0.2 bar of O₂", "100 °C": -0.04}}], "between_the_charges'_forms_in_r²SCAN_Å": {"+1 and 0": 1.7, "+1 and −1": 1.6, "0 and −1": 0.2}, "levels_from_the_conduction_edge_eV": {"(+1/−1)": {"r²SCAN": -0.75, "HSE06": -1.0, "DD-PBE0": -1.43, "HISS": -1.55, "HSE06, relaxed": -1.03}, "(+1/0)": {"r²SCAN": -0.94, "HSE06": -1.13, "DD-PBE0": -1.59, "HISS": -1.88, "HSE06, relaxed": -1.15}, "(0/−1)": {"r²SCAN": -0.56, "HSE06": -0.88, "DD-PBE0": -1.27, "HISS": -1.23, "HSE06, relaxed": -0.91}}, "those_levels_over_the_valence_edge_eV": {"(+1/−1)": {"r²SCAN": 0.8, "HSE06": 1.65, "DD-PBE0": 2.16, "HISS": 2.04, "HSE06, relaxed": 1.67}, "(+1/0)": {"r²SCAN": 0.61, "HSE06": 1.52, "DD-PBE0": 2.0, "HISS": 1.71, "HSE06, relaxed": 1.55}, "(0/−1)": {"r²SCAN": 0.99, "HSE06": 1.78, "DD-PBE0": 2.33, "HISS": 2.36, "HSE06, relaxed": 1.79}}, "correlation_energy_U,_the_second_electron's_level_less_the_first's_eV": {"r²SCAN": 0.38, "HSE06": 0.25, "DD-PBE0": 0.32, "HISS": 0.65, "HSE06, relaxed": 0.24}, "stablest_of_these_charges_at_the_conduction_edge,_before_any_hop": {"r²SCAN": "−1", "HSE06": "−1", "DD-PBE0": "−1", "HISS": "−1", "HSE06, relaxed": "−1"}, "those_methods_agree_on_it": true, "formation_energy_of_this_site's_bare_vacancy,_before_any_settling_elsewhere,_by_charge_eV": {"+2": {"r²SCAN": 3.47, "HSE06": 3.74, "DD-PBE0": 4.62, "HISS": 5.06, "HSE06, relaxed": 3.78}, "0": {"r²SCAN": 3.78, "HSE06": 3.61, "DD-PBE0": 3.68, "HISS": 4.09, "HSE06, relaxed": 3.61}}, "energy_of_filling_it_from_½N₂,_with_electrons_at_the_conduction_edge_eV": {"from charge 0 to −1": {"r²SCAN": 0.18, "HSE06": 0.07, "DD-PBE0": -0.37, "HISS": -0.7, "HSE06, relaxed": 0.05}, "from charge +2 to −1": {"r²SCAN": 0.49, "HSE06": -0.06, "DD-PBE0": -1.32, "HISS": -1.67, "HSE06, relaxed": -0.12}}, "note_on_the_runs": "A run of rough relaxations has up to four, with the time of all and the steps of the longest.", "run_times": ["rough r²SCAN relaxations of a search, in our DFT code, 41 runs (168 atoms): 71 to 3,071 s each on 4 vCPUs (AMD EPYC, Intel Xeon).", "relaxations with a learned potential, and not DFT, 2 runs (168 atoms): 7 to 8 s each on one shared H100.", "r²SCAN relaxation and single point, in our DFT code, 4 runs (168 atoms): 226 to 428 s each on 8 vCPUs (AMD EPYC, Intel Xeon).", "single points in HSE06, DD-PBE0, HISS, with the search for lower states, in our DFT code, 3 runs (168 atoms): 40 to 93 s each on one H100.", "HSE06 relaxation and single point, in our DFT code, 3 runs (168 atoms): 22 to 41 s each on one H100.", "r²SCAN force constants by finite differences, in our DFT code, 3 runs (168 atoms): 193 to 353 s each on 8 vCPUs (AMD EPYC).", "the molecule N₂ in each method, with its modes, in our DFT code (2 atoms): 189 s on 8 vCPUs (AMD EPYC).", "the molecule O₂ in each method, in our DFT code (2 atoms): 256 s on 8 vCPUs (AMD EPYC).", "rough r²SCAN relaxations of a search, in our DFT code (168 atoms): 49 s on 8 vCPUs (AMD EPYC).", "single points in HSE06, DD-PBE0, HISS, with the search for lower states, in our DFT code (168 atoms): 43 s on one H200.", "HSE06 relaxation and single point, in our DFT code (168 atoms): 19 s on one H200.", "single points in r²SCAN, HSE06, DD-PBE0, HISS, with the search for lower states, in our DFT code (168 atoms): 173 s on one H200.", "single points in HSE06, with the search for lower states, in our DFT code (168 atoms): 38 s on one H200."]}